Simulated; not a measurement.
{"formula": "NbAl3", "space_group": "I4/mmm", "property": "relaxed structure and ground state", "method": {"name": "PBE+D3", "program": "dft", "in_general": "The crystal is relaxed with density functional theory in a plane-wave PAW code, using PBE+D3, with spin. That is PBE, a GGA functional, with the D3(BJ) correction for dispersion forces. DFT starts from a learned potential's guess (PET-MAD or PET-OMat) where that lies near the starting structure, and from the starting structure too where the guess goes far. A few collinear magnetic orders are tried wherever a moment survives, and the relaxation keeps the starting symmetry unless such an order lowers it. All this is at 0 K, for perfectly ordered crystals, without zero-point energy, spin–orbit coupling or a Hubbard U."}, "structure": {"cell": {"a": 3.806, "c": 8.521}, "sites": [["Nb", "2a", 0, 0, 0], ["Al", "2b", 0, 0, 0.5], ["Al", "4d", 0, 0.5, 0.25]], "relaxed_in": "PBE+D3", "starting_structure": "a calculated one from the Materials Project", "before_relaxation": {"space_group": "I4/mmm", "cell": {"a": 3.834, "c": 8.585}, "sites": [["Nb", "2a", 0, 0, 0], ["Al", "2b", 0, 0, 0.5], ["Al", "4d", 0, 0.5, 0.25]]}}, "values": {"volume_Å3_per_atom": 15.43, "density_g_per_cm3": 4.68, "formation_energy_eV_per_atom": -0.436, "band_gap_eV": 0.0, "magnetic_order": "none"}, "notes_on_the_results": {"notes": ["Relaxed NbAl₃: space group I4/mmm, 4 atoms in the primitive cell, 15.43 Å³ per atom, 4.68 g/cm³", "Neighbours: Nb has 12 Al (4 at 2.69 and 8 at 2.86 Å) [cuboctahedron]. Al1 has 4 Nb at 2.69 Å and 8 Al at 2.86 Å [cuboctahedron]. Al2 has 8 Al (4 at 2.69 and 4 at 2.86 Å) and 4 Nb at 2.86 Å [cuboctahedron]. The shortest Nb–Nb distance is 3.81 Å.", "Formation energy: −0.436 eV per atom, from bcc Nb (space group Im-3m) and fcc Al (space group Fm-3m).", "Magnetism: no moments survive from a start with parallel spins.", "Band gap (PBE+D3): none, as the valence and conduction bands overlap, by at least 0.35 eV. The density of states at the Fermi level, averaged over about 0.1 eV, is 0.14 per eV per atom."]}, "run_times": {"this_calculation": ["PBE+D3 single point, 3 runs (4 atoms): from 4 s (512 k-points, spin-polarised, light settings) to 5 s (147 k-points, spin-polarised) on 4 vCPUs (AMD EPYC), summing to 13 s.", "PBE+D3 relaxation (4 atoms, 600 k-points, 5 steps): 9 s on 4 vCPUs (AMD EPYC).", "PBE+D3 relaxation (4 atoms, 3,888 k-points, 4 steps): 7 s on 16 vCPUs (AMD EPYC).", "PBE+D3 single point with band energies, 4 runs (4 atoms, 800 k-points): from 4 s (bands at 17 k-points) to 8 s (bands at 992 k-points) on 4 vCPUs (AMD EPYC), summing to 22 s.", "s-dftd3, D3 dispersion energies at several volumes (4 atoms): 1 s on 4 vCPUs (AMD EPYC).", "Together these used 4.9 vCPU-minutes."]}}